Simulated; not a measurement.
{"formula": "Ta2Pt3S8", "space_group": "Pbam", "property": "large polarons", "method": {"name": "r²SCAN, by Fröhlich's model and Feynman's solution of it, from the band masses, the Born charges and the vibrations at Γ", "program": "dft", "known_error": "In our tests on six simple semiconductors and halides, the electrons' coupling lay within 20% of the value that follows from measurements in five (listed by Devreese, arXiv:cond-mat/0004497) and was half of it in CuCl (whose measured phonon we took from memory), and holes, edges of d or f bands and compounds of Pb, Bi or Po weren't tested."}, "notes": ["Spin–orbit coupling is left out. Where an edge is made of the levels of Pt or Ta, other than s levels, it can change that carrier's mass severalfold, and the other values change with the mass.", "Masses are in electron masses, at the polar phonons' energy from each band edge, and α is the Fröhlich coupling. The model leaves out short-range forces, which can trap a carrier whatever its α.", "Here k is in the reciprocal vectors of the cell that is given."], "caution": "Some of these results are doubtful; see the notes after them.", "structure": {"cell": {"a": 10.618, "b": 14.634, "c": 3.46}, "sites": [["Pt", "2a", 0, 0, 0], ["Pt", "4g", 0.1416, 0.2751, 0], ["Ta", "4h", 0.199, 0.8761, 0.5], ["S", "4g", 0.0321, 0.8427, 0], ["S", "4g", 0.2204, 0.9982, 0], ["S", "4h", 0.0703, 0.372, 0.5], ["S", "4h", 0.2362, 0.7107, 0.5]], "relaxed_in": "r²SCAN", "starting_structure": "a calculated one from the Materials Project"}, "values": {"electron_frohlich_coupling": 0.381, "electron_polaron_binding_meV": 6.6, "electron_polaron_mass_m_e": 0.59, "hole_frohlich_coupling": 0.662, "hole_polaron_binding_meV": 12, "hole_polaron_mass_m_e": 1.5, "mean_longitudinal_polar_phonon_meV": 17}, "ground_state": {"method": "r²SCAN", "program": "dft", "energy_above_hull_meV_per_atom": 0, "magnetic_order": "none"}, "notes_on_the_results": {"notes": ["ε∞ is 10.28 and ε₀ is 12.5, and 1/ε∞ − 1/ε₀, as a mean over directions, is 0.0161. The longitudinal polar modes that screen most lie between 8 and 40 meV. One mean stands for them only roughly.", "Electrons, at the zone-boundary point k = (0, 0, 0.5): the conductivity mass is 0.53, and α uses ⟨√m⟩² = 0.76. Summed over the polar modes, α is 0.38, and with a mean phonon of 17 meV the length √(ħ/2mω) is 17.0 Å. The polaron is bound by 6.6 meV, and its mass is 0.59. With the band's anisotropy, the coupling adds to the polaron's mass, to first order, as α = 0.62 would in a round band. By direction and band, the masses run from about 0.21 to 2.6 or more, so one mass stands for them only roughly. Another valley at Γ, 0.12 eV further from the gap, is left out.", "Holes, at a point near k = (0.08, 0, 0): the conductivity mass is 1.3, and α uses ⟨√m⟩² = 2.2. Summed over the polar modes, α is 0.66, and with a mean phonon of 17 meV the length √(ħ/2mω) is 10.1 Å. The polaron is bound by 11.5 meV, and its mass is 1.5. With the band's anisotropy, the coupling adds to the polaron's mass, to first order, as α = 0.88 would in a round band. By direction and band, the masses run from about 0.89 to 5.2 or more, so one mass stands for them only roughly.", "Each band within 0.12 eV of an edge is calculated out to 0.4 Å⁻¹ from it, and interpolated smoothly between the calculated directions. The conductivity mass is from the carriers' mean squared speed in those bands, by Boltzmann's weights. Their kT is set to two fifths of the phonons' energy, so that a parabolic band's current would be carried at that energy.", "For the coupling and the range of masses, a band is taken as a parabola in each direction, which understates α and the polaron's mass where it flattens further out. Where it doesn't reach the phonons' energy, the parabola is fitted where it comes nearest to that, and is rough. In the coupling, a split-off band counts by its Boltzmann factor at 300 K, or is left out if it's over 0.04 eV away and flat in some direction. A polaron's mass is the conductivity mass times the factor that Feynman's whole solution gives for the ellipsoid that best fits its band.", "With so narrow a calculated gap, ε∞ and a light band's mass can be far off, and the polarons' values with them.", "The remaining notes are on the crystal's structure and ground state.", "At its size, the gap in r²SCAN is typically 20 to 40% too narrow, by our tests, and can be under half the real one."]}, "run_times": {"this_property": ["r²SCAN DFPT Γ-point phonons, permittivity and Born charges with their ground state (26 atoms, 60 k-points, 300-point k-mesh for the density and further k-points of its own for the field's response): 4.4 min on 16 vCPUs (AMD EPYC).", "r²SCAN single point with band energies, 5 runs (26 atoms, 60 k-points): from 10 s (bands at 1 k-point) to 32 s (bands at 99 k-points) on 16 vCPUs, summing to 97 s.", "Together these used 96 vCPU-minutes."]}}